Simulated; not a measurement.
{"formula": "NiSnTe", "space_group": "Pmn2_1", "property": "Mössbauer parameters", "of": {"nucleus": "119Sn"}, "method": {"name": "r²SCAN", "program": "dft", "known_error": "In our tests its isomer shifts missed 27 measured ones by 0.12 mm/s on average, and its splittings were typically a quarter off, and too large for tin(II)."}, "notes": ["The parameters are for atoms at rest. Velocities are for the γ ray of 23.87 keV. The splitting has the sign of eQVzz, for the excited level's tabulated quadrupole moment Q of −132 mb (Stone, IAEA, INDC(NDS)-0833, 2021).", "The isomer shift is against CaSnO₃ or SnO₂, from the density at the nucleus by a straight line that is fitted to the measured shifts of 27 sites. How well it ranks similar crystals hasn't been tested.", "Spin–orbit coupling is left out, which can move the gradients at and beside Sn and Te. In our tests it moved some heavy elements' by next to nothing, and Bi's in Bi₂Se₃ by over half."], "values": {"sites": {"Sn": {"isomer_shift_mm_per_s": 2.28, "quadrupole_splitting_mm_per_s": -1.38, "Vzz_1e21_V_per_m2": 15.9, "asymmetry": 0.55, "Vzz_axis": "at 76° to its shortest bond (to Ni)"}}}, "structure": {"cell": {"a": 3.848, "b": 6.331, "c": 5.32}, "sites": [["Ni", "2a", 0, 0.2426, 0], ["Sn", "2a", 0, 0.6034, 0.223], ["Te", "2a", 0, 0.8836, 0.7839]], "relaxed_in": "r²SCAN", "starting_structure": "a calculated one from the Alexandria database"}, "ground_state": {"method": "r²SCAN", "program": "dft", "energy_above_hull_meV_per_atom": 19, "magnetic_order": "none"}, "notes_on_the_results": {"notes": ["By Löwdin's projections, Sn's valence shell holds 1.63 s and 2.52 p electrons, of which the p orbital along the axis of Vzz holds 0.71 electrons, and the two across it 0.90 each on average. These counts move charge from anions to cations, so they compare only between sites with like neighbours, and to about 0.03 electron. In our tests an imbalance of under 0.2 electron followed the gradient poorly. In a few test crystals an s electron was worth about +3.6 mm/s of shift, and a p electron −0.4.", "The remaining notes are on the crystal's structure and ground state.", "Another structure of this formula, one built by analogy in space group Pbca, lies 14 meV per atom below the crystal."]}, "run_times": {"this_property": ["r²SCAN single point with electric field gradients (6 atoms, 2,970 k-points): 34 s on 16 vCPUs (AMD EPYC).", "r²SCAN single point with electric field gradients (6 atoms, 1,456 k-points): 61 s on 4 vCPUs (AMD EPYC).", "r²SCAN single point (6 atoms, 672 k-points): 61 s on 4 vCPUs (AMD EPYC).", "Together these used 17 vCPU-minutes."]}}